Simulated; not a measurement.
{"material": "amorphous HfO₂ on Ge", "family": "amorphous insulators on silicon, germanium and other cubic channels", "design": {"channel": "Ge", "host": "Hf", "guest": null, "share": 0.1, "nitrogen": 0}, "what": "one periodic stack of amorphous HfO₂ and Ge(001), with two interfaces", "formula": "Hf41Ge88O98", "method": "A stack is periodic, with two abrupt interfaces on Ge(001), and has no native oxide, interlayer, hydrogen or fixed charge. The insulator has just enough extra anions to take the electrons of the faces' cut bonds. The insulator was melted and quenched between the faces by the learned potential PET-MAD, with every mass set to 25 u, under restraints that keep the channel whole, its back bonds free of anions, the anions apart and the film unpolarised. Then r²SCAN relaxed it for up to about eight steps at one k-point, with the channel's inner planes held, and lined up the two sides by the potentials at their atoms. The insulator's edges are medians over 6 cells of the glass alone, which PET-MAD quenched and r²SCAN relaxed. They are from PBE0 with 1/ε∞ of exact exchange, in one snapshot of PET-MAD's zero-point and 300 K vibrations. The channel's edges are HSE06's at r²SCAN's lattice, with the valence edge raised as spin–orbit coupling raises r²SCAN's. The code is our DFT code, but for the channel's lattice and spin–orbit shift and the glass's ε∞, which are VASP's.", "check_against_measurements": {"summary": "This method failed its check, against internal photoemission from one group on 12 channels and photoemission from seven groups on silicon. Between channels, a change in the insulator's conduction edge over the channel's valence edge was 0.68 eV off (root mean square), where 0.5 was allowed and predicting no change gives 0.70. A change of insulator was 0.69 eV off for electrons, against 0.64, and 0.87 for holes, against 0.92. Without silica, both were about twice as far off as predicting no change. Against internal photoemission, the conduction edges of insulators other than silica lay 0.5 eV too low on silicon, on average, and 0.5 eV too high on germanium. Barriers for holes were 0.7 eV too high on average, and Al₂O₃'s and HfO₂'s on silicon 0.9 to 2.3 eV too high. Nine of the alloy channels weren't compared, SiGe among them. The channel's gap, which the barrier for electrons subtracts, is unchecked, as are the density, the permittivity and the bonds.", "properties": {}}, "caveats": ["The potential feels no long-range field, and it sets where the ions near the interface end up, and so the interface's dipole. Melting eight pairs again in r²SCAN moved their mean barriers by up to 0.7 eV, and the standard errors leave that out.", "A stack has a gap if r²SCAN gives it over 0.3 eV at its one k-point. The others are averaged in, and the mean is unsound if they are the majority.", "By our own rule, a cell is partly crystallised if its cations' strongest Bragg peak is over half a perfect crystal's. Glassy ones have 0.15 to 0.4 of it, and some lie between.", "The hybrid's gaps of these glasses can miss those of real films by about 2 eV either way. Silica's is 9.9 eV against a measured 8.9 (Afanas'ev and Stesmans, 2000)."], "against_photoemission": "In this design's mean, the insulator's conduction edge over the channel's valence edge is 0.64 eV above one group's measured value, and the barrier for holes is within 0.1 eV of what follows from that group's gap of the insulator.", "this_stack": {"electron_barrier_ev": 2.564, "hole_barrier_ev": 3.05, "r2scan_gap_at_one_k_point_ev": 0.732}, "mean_of_all_stacks": {"electron_barrier_ev": 2.696, "hole_barrier_ev": 2.919, "percent_with_a_gap": 90.0}, "partly_crystallised": false, "strongest_bragg_peak_of_the_cations": 0.296, "mean_atom_of_the_channel_faces": {"bonds_to_insulator_anions": 2.0, "bonds_to_insulator_cations": 0.0, "bonds_along_the_face": 0.0, "share_with_under_four_bonds": 0.0}, "largest_force_left_ev_angstrom": 0.078, "quench_ps": 13.8, "structure_from_learned_potential": {"lattice_angstrom": [[11.361, 0.0, 0.0], [0.0, 11.361, 0.0], [0.0, 0.0, 32.37]], "sites_fractional": [["Ge", 0.9791, 0.9686, 0.4434], ["Ge", 0.2619, 0.2776, 0.4467], ["Ge", 0.0279, 0.5582, 0.4482], ["Ge", 0.25, 0.7384, 0.4321], ["Ge", 0.5126, 0.0083, 0.4324], ["Ge", 0.7381, 0.1914, 0.4435], ["Ge", 0.4861, 0.4717, 0.4443], ["Ge", 0.7535, 0.7671, 0.4382], ["Ge", 0.1203, 0.3892, 0.4032], ["Ge", 0.359, 0.1284, 0.3985], ["Ge", 0.118, 0.8683, 0.3948], ["Ge", 0.3822, 0.61, 0.3949], ["Ge", 0.634, 0.3648, 0.4021], ["Ge", 0.8861, 0.1157, 0.3957], ["Ge", 0.6232, 0.8706, 0.39], ["Ge", 0.8782, 0.6285, 0.3978], ["Ge", 0.0044, 0.2554, 0.3549], ["Ge", 0.2431, 0.9993, 0.353], ["Ge", 0.9957, 0.7487, 0.3503], ["Ge", 0.2468, 0.4961, 0.3523], ["Ge", 0.4989, 0.2495, 0.3544], ["Ge", 0.7531, 0.0002, 0.3501], ["Ge", 0.4967, 0.7429, 0.3506], ["Ge", 0.7495, 0.498, 0.3553], ["Ge", 0.125, 0.125, 0.3071], ["Ge", 0.375, 0.375, 0.3071], ["Ge", 0.125, 0.625, 0.3071], ["Ge", 0.375, 0.875, 0.3071], ["Ge", 0.625, 0.125, 0.3071], ["Ge", 0.875, 0.375, 0.3071], ["Ge", 0.625, 0.625, 0.3071], ["Ge", 0.875, 0.875, 0.3071], ["Ge", 0.0, 0.0, 0.2632], ["Ge", 0.25, 0.25, 0.2632], ["Ge", 0.0, 0.5, 0.2632], ["Ge", 0.25, 0.75, 0.2632], ["Ge", 0.5, 0.0, 0.2632], ["Ge", 0.75, 0.25, 0.2632], ["Ge", 0.5, 0.5, 0.2632], ["Ge", 0.75, 0.75, 0.2632], ["Ge", 0.125, 0.375, 0.2194], ["Ge", 0.375, 0.125, 0.2194], ["Ge", 0.125, 0.875, 0.2194], ["Ge", 0.375, 0.625, 0.2194], ["Ge", 0.625, 0.375, 0.2194], ["Ge", 0.875, 0.125, 0.2194], ["Ge", 0.625, 0.875, 0.2194], ["Ge", 0.875, 0.625, 0.2194], ["Ge", 0.0, 0.25, 0.1755], ["Ge", 0.25, 0.0, 0.1755], ["Ge", 0.0, 0.75, 0.1755], ["Ge", 0.25, 0.5, 0.1755], ["Ge", 0.5, 0.25, 0.1755], ["Ge", 0.75, 0.0, 0.1755], ["Ge", 0.5, 0.75, 0.1755], ["Ge", 0.75, 0.5, 0.1755], ["Ge", 0.125, 0.125, 0.1316], ["Ge", 0.375, 0.375, 0.1316], ["Ge", 0.125, 0.625, 0.1316], ["Ge", 0.375, 0.875, 0.1316], ["Ge", 0.625, 0.125, 0.1316], ["Ge", 0.875, 0.375, 0.1316], ["Ge", 0.625, 0.625, 0.1316], ["Ge", 0.875, 0.875, 0.1316], ["Ge", 0.002, 0.9952, 0.0866], ["Ge", 0.2532, 0.2487, 0.0886], ["Ge", 0.998, 0.4981, 0.0867], ["Ge", 0.2584, 0.7484, 0.0872], ["Ge", 0.4985, 0.9974, 0.0887], ["Ge", 0.7545, 0.2515, 0.0845], ["Ge", 0.5033, 0.4996, 0.0843], ["Ge", 0.7555, 0.7472, 0.0869], ["Ge", 0.1228, 0.3655, 0.0458], ["Ge", 0.3777, 0.1242, 0.0457], ["Ge", 0.1336, 0.8708, 0.0443], ["Ge", 0.3862, 0.6345, 0.0397], ["Ge", 0.6316, 0.3786, 0.0378], ["Ge", 0.8851, 0.1238, 0.0415], ["Ge", 0.626, 0.8741, 0.0468], ["Ge", 0.8826, 0.6277, 0.0404], ["Ge", 0.0311, 0.2242, 0.9962], ["Ge", 0.2394, 0.0154, 0.002], ["Ge", 0.0415, 0.7238, 0.9982], ["Ge", 0.2369, 0.5083, 0.0077], ["Ge", 0.5239, 0.2188, 0.0008], ["Ge", 0.7345, 0.0119, 0.0047], ["Ge", 0.5364, 0.7464, 0.9932], ["Ge", 0.7428, 0.5278, 0.9937], ["Hf", 0.1416, 0.6264, 0.8032], ["O", 0.5358, 0.2817, 0.8652], ["O", 0.4181, 0.8222, 0.8537], ["O", 0.086, 0.7098, 0.5642], ["O", 0.3427, 0.6003, 0.6842], ["Hf", 0.3717, 0.2622, 0.6893], ["O", 0.8434, 0.8016, 0.8943], ["O", 0.9127, 0.8012, 0.725], ["Hf", 0.1923, 0.012, 0.7484], ["O", 0.2297, 0.0231, 0.8122], ["Hf", 0.2178, 0.7156, 0.7041], ["O", 0.6629, 0.0271, 0.8852], ["Hf", 0.4917, 0.3689, 0.8083], ["O", 0.1951, 0.8941, 0.8909], ["O", 0.7121, 0.2499, 0.6988], ["O", 0.812, 0.2775, 0.8814], ["O", 0.6006, 0.9469, 0.7272], ["O", 0.8029, 0.1041, 0.8152], ["O", 0.5639, 0.585, 0.6838], ["O", 0.7624, 0.0979, 0.486], ["Hf", 0.5766, 0.6526, 0.5304], ["O", 0.6034, 0.1339, 0.4237], ["Hf", 0.802, 0.4496, 0.7975], ["Hf", 0.3924, 0.2404, 0.8985], ["O", 0.5119, 0.3991, 0.7441], ["O", 0.2738, 0.6172, 0.7575], ["O", 0.6496, 0.7316, 0.8699], ["O", 0.733, 0.028, 0.565], ["O", 0.3116, 0.02, 0.5181], ["O", 0.7715, 0.4867, 0.7361], ["O", 0.0085, 0.7447, 0.8403], ["O", 0.1354, 0.1156, 0.979], ["O", 0.8084, 0.0493, 0.7353], ["O", 0.3502, 0.8555, 0.577], ["O", 0.2099, 0.7473, 0.6342], ["Hf", 0.1616, 0.09, 0.5249], ["O", 0.319, 0.9478, 0.9629], ["O", 0.6741, 0.3388, 0.8087], ["Hf", 0.1861, 0.3479, 0.849], ["O", 0.5706, 0.0975, 0.8085], ["O", 0.5399, 0.7038, 0.7512], ["O", 0.4604, 0.5422, 0.8069], ["O", 0.5062, 0.138, 0.6962], ["O", 0.721, 0.4452, 0.6397], ["O", 0.7543, 0.8929, 0.6788], ["O", 0.8391, 0.8345, 0.552], ["Hf", 0.1721, 0.0646, 0.8675], ["O", 0.0238, 0.7951, 0.9515], ["O", 0.3084, 0.5495, 0.5983], ["O", 0.377, 0.3729, 0.4641], ["O", 0.5455, 0.9694, 0.4854], ["Hf", 0.6372, 0.7661, 0.6946], ["O", 0.9483, 0.8755, 0.6343], ["O", 0.2633, 0.8799, 0.7079], ["O", 0.3688, 0.9963, 0.6408], ["O", 0.0053, 0.0059, 0.8735], ["O", 0.4555, 0.2431, 0.9533], ["Hf", 0.727, 0.6028, 0.6174], ["O", 0.3955, 0.692, 0.5279], ["O", 0.1413, 0.0779, 0.5855], ["O", 0.7425, 0.605, 0.5527], ["O", 0.5299, 0.8267, 0.9437], ["Hf", 0.91, 0.3964, 0.9085], ["O", 0.3257, 0.4136, 0.8853], ["O", 0.6598, 0.7801, 0.623], ["O", 0.9739, 0.2917, 0.9528], ["O", 0.2894, 0.1081, 0.709], ["O", 0.5509, 0.5318, 0.4886], ["Hf", 0.7202, 0.9435, 0.5143], ["Hf", 0.9671, 0.8258, 0.7815], ["Hf", 0.5468, 0.7057, 0.8187], ["O", 0.0888, 0.0175, 0.686], ["Hf", 0.0198, 0.8462, 0.8935], ["O", 0.2921, 0.4441, 0.9631], ["O", 0.1899, 0.2354, 0.4927], ["O", 0.6101, 0.0108, 0.6316], ["Hf", 0.4989, 0.8871, 0.6127], ["O", 0.8026, 0.8445, 0.8057], ["O", 0.1509, 0.65, 0.4629], ["Hf", 0.8157, 0.6885, 0.8458], ["O", 0.3386, 0.8311, 0.462], ["O", 0.0443, 0.005, 0.4909], ["O", 0.6342, 0.1179, 0.9844], ["O", 0.0839, 0.4417, 0.8924], ["O", 0.9072, 0.6235, 0.6038], ["O", 0.3185, 0.6886, 0.9295], ["O", 0.4814, 0.8194, 0.671], ["O", 0.055, 0.6692, 0.6849], ["O", 0.2173, 0.6143, 0.8554], ["Hf", 0.4294, 0.9836, 0.8216], ["Hf", 0.9208, 0.9641, 0.6934], ["O", 0.2723, 0.3696, 0.723], ["O", 0.7824, 0.6579, 0.6776], ["Hf", 0.6962, 0.9845, 0.7827], ["Hf", 0.9087, 0.6025, 0.7173], ["Hf", 0.6827, 0.0833, 0.6861], ["O", 0.9251, 0.3275, 0.7808], ["O", 0.6807, 0.7531, 0.4873], ["Hf", 0.4414, 0.5306, 0.6366], ["O", 0.6995, 0.6083, 0.8069], ["Hf", 0.2334, 0.5414, 0.9145], ["Hf", 0.4103, 0.8783, 0.5154], ["O", 0.1287, 0.5992, 0.979], ["O", 0.8374, 0.0703, 0.6503], ["Hf", 0.9606, 0.1603, 0.7926], ["O", 0.6429, 0.6401, 0.9769], ["O", 0.8538, 0.8781, 0.4622], ["O", 0.4841, 0.3748, 0.6595], ["O", 0.8134, 0.4892, 0.9474], ["Hf", 0.6572, 0.4073, 0.6943], ["O", 0.2644, 0.2355, 0.6433], ["O", 0.0748, 0.2071, 0.8358], ["O", 0.0085, 0.4591, 0.7103], ["O", 0.9493, 0.5717, 0.4951], ["O", 0.0969, 0.1855, 0.75], ["Hf", 0.2099, 0.0726, 0.6417], ["Hf", 0.6865, 0.1825, 0.8554], ["O", 0.568, 0.8444, 0.5502], ["Hf", 0.0354, 0.7309, 0.6266], ["O", 0.0134, 0.9907, 0.7694], ["Hf", 0.4278, 0.9757, 0.7036], ["Hf", 0.2646, 0.6984, 0.5739], ["O", 0.3768, 0.0637, 0.8772], ["Hf", 0.1092, 0.3607, 0.7435], ["O", 0.336, 0.2922, 0.8179], ["O", 0.8627, 0.5159, 0.8555], ["O", 0.215, 0.2183, 0.8948], ["O", 0.5503, 0.5929, 0.5927], ["Hf", 0.4393, 0.5649, 0.738], ["Hf", 0.9049, 0.6743, 0.5425], ["Hf", 0.7792, 0.9299, 0.6122], ["O", 0.7702, 0.9227, 0.9624], ["O", 0.3769, 0.9712, 0.7633], ["O", 0.1338, 0.7781, 0.7657], ["O", 0.9438, 0.6217, 0.7796], ["O", 0.5714, 0.8754, 0.8045], ["Hf", 0.6858, 0.8752, 0.9115], ["O", 0.1318, 0.4465, 0.7978], ["Hf", 0.356, 0.8463, 0.9135]]}, "structure_after_r2scan": {"lattice_angstrom": [[11.361, 0.0, 0.0], [0.0, 11.361, 0.0], [0.0, 0.0, 32.37]], "sites_fractional": [["Ge", 0.9787, 0.9658, 0.441], ["Ge", 0.2622, 0.2771, 0.445], ["Ge", 0.026, 0.5561, 0.4454], ["Ge", 0.2488, 0.7343, 0.4297], ["Ge", 0.5125, 0.0102, 0.4314], ["Ge", 0.7381, 0.1871, 0.4412], ["Ge", 0.4857, 0.4703, 0.4417], ["Ge", 0.7544, 0.7652, 0.4365], ["Ge", 0.1207, 0.3871, 0.4024], ["Ge", 0.358, 0.1267, 0.3984], ["Ge", 0.1193, 0.8669, 0.3938], ["Ge", 0.3828, 0.6089, 0.3935], ["Ge", 0.6349, 0.364, 0.4018], ["Ge", 0.8861, 0.1137, 0.3946], ["Ge", 0.6233, 0.8718, 0.3903], ["Ge", 0.8771, 0.6272, 0.3961], ["Ge", 0.004, 0.2544, 0.3537], ["Ge", 0.2435, 0.9994, 0.3519], ["Ge", 0.9957, 0.7488, 0.3493], ["Ge", 0.2462, 0.4956, 0.3512], ["Ge", 0.4989, 0.2487, 0.3541], ["Ge", 0.7524, 0.9994, 0.3495], ["Ge", 0.4975, 0.7438, 0.3499], ["Ge", 0.7483, 0.4963, 0.3538], ["Ge", 0.125, 0.125, 0.3071], ["Ge", 0.375, 0.375, 0.3071], ["Ge", 0.125, 0.625, 0.3071], ["Ge", 0.375, 0.875, 0.3071], ["Ge", 0.625, 0.125, 0.3071], ["Ge", 0.875, 0.375, 0.3071], ["Ge", 0.625, 0.625, 0.3071], ["Ge", 0.875, 0.875, 0.3071], ["Ge", 0.0, 0.0, 0.2632], ["Ge", 0.25, 0.25, 0.2632], ["Ge", 0.0, 0.5, 0.2632], ["Ge", 0.25, 0.75, 0.2632], ["Ge", 0.5, 0.0, 0.2632], ["Ge", 0.75, 0.25, 0.2632], ["Ge", 0.5, 0.5, 0.2632], ["Ge", 0.75, 0.75, 0.2632], ["Ge", 0.125, 0.375, 0.2194], ["Ge", 0.375, 0.125, 0.2194], ["Ge", 0.125, 0.875, 0.2194], ["Ge", 0.375, 0.625, 0.2194], ["Ge", 0.625, 0.375, 0.2194], ["Ge", 0.875, 0.125, 0.2194], ["Ge", 0.625, 0.875, 0.2194], ["Ge", 0.875, 0.625, 0.2194], ["Ge", 0.0, 0.25, 0.1755], ["Ge", 0.25, 0.0, 0.1755], ["Ge", 0.0, 0.75, 0.1755], ["Ge", 0.25, 0.5, 0.1755], ["Ge", 0.5, 0.25, 0.1755], ["Ge", 0.75, 0.0, 0.1755], ["Ge", 0.5, 0.75, 0.1755], ["Ge", 0.75, 0.5, 0.1755], ["Ge", 0.125, 0.125, 0.1316], ["Ge", 0.375, 0.375, 0.1316], ["Ge", 0.125, 0.625, 0.1316], ["Ge", 0.375, 0.875, 0.1316], ["Ge", 0.625, 0.125, 0.1316], ["Ge", 0.875, 0.375, 0.1316], ["Ge", 0.625, 0.625, 0.1316], ["Ge", 0.875, 0.875, 0.1316], ["Ge", 0.0002, 0.9963, 0.0867], ["Ge", 0.2507, 0.2512, 0.089], ["Ge", 0.9955, 0.5007, 0.0865], ["Ge", 0.2547, 0.7525, 0.0871], ["Ge", 0.4963, 0.9988, 0.0889], ["Ge", 0.7527, 0.2535, 0.085], ["Ge", 0.5023, 0.5018, 0.0848], ["Ge", 0.7542, 0.7484, 0.0867], ["Ge", 0.1203, 0.3683, 0.0454], ["Ge", 0.3753, 0.1273, 0.0459], ["Ge", 0.13, 0.8742, 0.0424], ["Ge", 0.3844, 0.6389, 0.0404], ["Ge", 0.63, 0.3813, 0.038], ["Ge", 0.8822, 0.1253, 0.0419], ["Ge", 0.624, 0.8759, 0.0464], ["Ge", 0.8818, 0.632, 0.0386], ["Ge", 0.0267, 0.226, 0.9967], ["Ge", 0.2372, 0.0214, 0.002], ["Ge", 0.0382, 0.7304, 0.9939], ["Ge", 0.2356, 0.5136, 0.0097], ["Ge", 0.5223, 0.2223, 0.002], ["Ge", 0.7312, 0.0148, 0.0049], ["Ge", 0.5347, 0.7486, 0.9929], ["Ge", 0.7398, 0.5304, 0.9937], ["Hf", 0.1396, 0.6226, 0.7997], ["O", 0.5328, 0.2852, 0.8641], ["O", 0.4109, 0.829, 0.853], ["O", 0.0796, 0.703, 0.5623], ["O", 0.3405, 0.5983, 0.6826], ["Hf", 0.361, 0.2551, 0.6878], ["O", 0.8384, 0.8228, 0.8908], ["O", 0.9071, 0.7956, 0.723], ["Hf", 0.1843, 0.0023, 0.747], ["O", 0.2306, 0.0359, 0.8091], ["Hf", 0.2134, 0.7115, 0.7005], ["O", 0.6522, 0.0324, 0.884], ["Hf", 0.49, 0.3753, 0.8078], ["O", 0.1868, 0.9141, 0.8913], ["O", 0.7041, 0.2467, 0.6967], ["O", 0.8117, 0.2776, 0.8786], ["O", 0.5948, 0.9432, 0.7256], ["O", 0.7963, 0.1034, 0.8133], ["O", 0.5591, 0.582, 0.6832], ["O", 0.7637, 0.0911, 0.483], ["Hf", 0.574, 0.6492, 0.5291], ["O", 0.5936, 0.1434, 0.4275], ["Hf", 0.805, 0.444, 0.7977], ["Hf", 0.3919, 0.2503, 0.8997], ["O", 0.5059, 0.4021, 0.7438], ["O", 0.2705, 0.6164, 0.7551], ["O", 0.6463, 0.7329, 0.8706], ["O", 0.7291, 0.0232, 0.5628], ["O", 0.3043, 0.0123, 0.5151], ["O", 0.7667, 0.4832, 0.737], ["O", 0.0081, 0.7466, 0.8402], ["O", 0.1304, 0.1182, 0.9786], ["O", 0.7983, 0.045, 0.7325], ["O", 0.3457, 0.8483, 0.5753], ["O", 0.2031, 0.742, 0.6321], ["Hf", 0.1587, 0.0888, 0.5232], ["O", 0.3171, 0.9569, 0.9622], ["O", 0.6718, 0.3402, 0.8076], ["Hf", 0.1892, 0.371, 0.8488], ["O", 0.565, 0.0994, 0.8052], ["O", 0.542, 0.7052, 0.7502], ["O", 0.4597, 0.5487, 0.8061], ["O", 0.4986, 0.132, 0.6938], ["O", 0.7115, 0.4409, 0.639], ["O", 0.7485, 0.8891, 0.6765], ["O", 0.8361, 0.829, 0.5504], ["Hf", 0.1783, 0.0815, 0.8646], ["O", 0.0229, 0.7896, 0.9445], ["O", 0.3048, 0.546, 0.5972], ["O", 0.3757, 0.374, 0.4617], ["O", 0.5421, 0.9644, 0.4839], ["Hf", 0.6347, 0.7628, 0.6932], ["O", 0.9437, 0.868, 0.633], ["O", 0.2569, 0.8755, 0.7034], ["O", 0.3656, 0.9899, 0.6389], ["O", 0.0064, 0.0158, 0.8566], ["O", 0.4539, 0.2473, 0.9545], ["Hf", 0.7229, 0.5972, 0.6157], ["O", 0.3907, 0.6868, 0.5259], ["O", 0.1392, 0.0684, 0.5838], ["O", 0.7382, 0.5986, 0.5509], ["O", 0.5229, 0.8278, 0.943], ["Hf", 0.9065, 0.3958, 0.909], ["O", 0.3303, 0.4215, 0.8883], ["O", 0.6567, 0.7733, 0.6213], ["O", 0.9624, 0.2862, 0.9529], ["O", 0.2837, 0.0999, 0.7086], ["O", 0.5495, 0.5312, 0.4862], ["Hf", 0.7178, 0.9394, 0.5123], ["Hf", 0.962, 0.8197, 0.7794], ["Hf", 0.5478, 0.7081, 0.8179], ["O", 0.0817, 0.014, 0.6844], ["Hf", 0.0141, 0.8617, 0.888], ["O", 0.2943, 0.4526, 0.9648], ["O", 0.1927, 0.2338, 0.4914], ["O", 0.6057, 0.0045, 0.629], ["Hf", 0.4942, 0.8814, 0.6112], ["O", 0.7987, 0.8406, 0.8039], ["O", 0.1473, 0.6486, 0.4601], ["Hf", 0.8104, 0.69, 0.8472], ["O", 0.3384, 0.8268, 0.4596], ["O", 0.0427, 0.0074, 0.4881], ["O", 0.6304, 0.1202, 0.985], ["O", 0.0789, 0.4444, 0.8973], ["O", 0.9023, 0.6157, 0.6017], ["O", 0.3009, 0.7003, 0.9254], ["O", 0.4787, 0.8141, 0.6694], ["O", 0.0506, 0.6605, 0.683], ["O", 0.2084, 0.5809, 0.8519], ["Hf", 0.4254, 0.9863, 0.8194], ["Hf", 0.9139, 0.9612, 0.6925], ["O", 0.2556, 0.3567, 0.7209], ["O", 0.7784, 0.6513, 0.6761], ["Hf", 0.6929, 0.9843, 0.781], ["Hf", 0.9042, 0.5952, 0.7157], ["Hf", 0.6754, 0.0797, 0.6837], ["O", 0.9205, 0.3157, 0.7833], ["O", 0.6823, 0.749, 0.4857], ["Hf", 0.4374, 0.5256, 0.6354], ["O", 0.7, 0.6115, 0.8071], ["Hf", 0.2271, 0.5442, 0.9176], ["Hf", 0.4061, 0.8731, 0.5133], ["O", 0.1272, 0.6025, 0.9792], ["O", 0.8315, 0.0648, 0.6482], ["Hf", 0.9669, 0.1473, 0.7994], ["O", 0.6387, 0.6415, 0.976], ["O", 0.8561, 0.8736, 0.4604], ["O", 0.4757, 0.3709, 0.6597], ["O", 0.8076, 0.4897, 0.9468], ["Hf", 0.6512, 0.4042, 0.6942], ["O", 0.2596, 0.2252, 0.641], ["O", 0.0835, 0.2259, 0.836], ["O", 0.9963, 0.4484, 0.7088], ["O", 0.9458, 0.5699, 0.492], ["O", 0.0891, 0.1743, 0.7519], ["Hf", 0.2053, 0.0623, 0.6399], ["Hf", 0.6825, 0.186, 0.853], ["O", 0.5645, 0.8385, 0.5483], ["Hf", 0.0285, 0.7232, 0.6249], ["O", 0.003, 0.9845, 0.7668], ["Hf", 0.4224, 0.9695, 0.7026], ["Hf", 0.2586, 0.6921, 0.5715], ["O", 0.3723, 0.0722, 0.8745], ["Hf", 0.0943, 0.3485, 0.7431], ["O", 0.3327, 0.3083, 0.8169], ["O", 0.8615, 0.5173, 0.8554], ["O", 0.2171, 0.2315, 0.8946], ["O", 0.5463, 0.5877, 0.5913], ["Hf", 0.4386, 0.5685, 0.7369], ["Hf", 0.8998, 0.6683, 0.5403], ["Hf", 0.7759, 0.9249, 0.6102], ["O", 0.7642, 0.9291, 0.9612], ["O", 0.3701, 0.9533, 0.762], ["O", 0.1331, 0.7834, 0.7644], ["O", 0.95, 0.619, 0.7772], ["O", 0.5688, 0.8775, 0.8046], ["Hf", 0.6787, 0.8823, 0.9109], ["O", 0.1233, 0.4459, 0.7939], ["Hf", 0.3492, 0.8565, 0.9125]]}, "definitions": "The barrier for holes is the channel's valence edge less the insulator's, and that for electrons is the insulator's conduction edge less the channel's. By our own rule, the glass's valence edge passes over one filled level for every 20 anions, which in oxides usually puts it 0.2 to 0.7 eV under the highest, and with nitrogen can put it further. Its conduction edge passes over up to as many empty levels that are spread over fewer than ten atoms.", "run_times": ["r²SCAN and HSE06 on the channel's crystal in our DFT code (8 atoms): 44 s on 16 vCPUs (Intel Xeon).", "melt, quench and vibrations of the glass with PET-MAD, 6 runs (99 atoms): 858 to 1,550 s each on 4 vCPUs (AMD EPYC, Intel Xeon).", "r²SCAN relaxation of the glass in our DFT code, 6 runs (99 atoms): 121 to 575 s each on 16 vCPUs (AMD EPYC, Intel Xeon).", "levels of the glass in our DFT code, once with HSE06 and twice with dielectric-dependent PBE0, 6 runs (99 atoms): 457 to 883 s each on 16 vCPUs (AMD EPYC, Intel Xeon).", "melt and quench of the insulator on the channel with PET-MAD, 10 runs (227 atoms): 602 to 954 s each on 16 vCPUs (AMD EPYC, Intel Xeon).", "r²SCAN relaxation of the stack in our DFT code, 10 runs (227 atoms): 292 to 661 s each on 16 vCPUs (AMD EPYC, Intel Xeon)."]}